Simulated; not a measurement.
{"formula": "PbFe4As10O22", "space_group": "P-1", "property": "magnetocrystalline anisotropy and orbital moments", "method": {"name": "r²SCAN with spin–orbit coupling, in the projected form, by second variation, without the spins' canting", "program": "dft", "known_error": "On insulators with first-row d³ or high-spin d⁵ ions in our tests, it missed the measured anisotropy by up to 0.35 meV per magnetic atom. On eight of those in the DFT code, second variation missed by up to 0.13 meV, which was half of that crystal's measured value, and gave the wrong sign for one with a tiny anisotropy. r²SCAN has no unique form for spins that can tilt. On 60 random magnets with small cells, in the DFT code but with older PAW data and coarser k-meshes, the spin–orbit part in its multicollinear form, which we trust less, differed from the projected form's by a median of 21%, and had the other sign for 6."}, "notes": ["With so heavy an element, second variation can be a third off a self-consistent result.", "The anisotropy is for 0 K, and includes the dipolar energy. We haven't tested the orbital moments against measurements.", "The remaining notes are on the crystal's structure and ground state.", "In our tests on oxides, the gap in r²SCAN with a U missed measured ones by 0.5 eV on average, and was about as often too wide as too narrow.", "r²SCAN+U+rVV10 can choose the wrong magnetic order, or give one to a crystal that really has none."], "caution": "Some of these results are doubtful; see the notes after them.", "values": {"anisotropy_constant_MJ_per_m3": 0.12, "anisotropy_energy_meV_per_magnetic_atom": 0.099, "easy_axis": "[1 −0.51 0.45]", "hard_axis": "[1 0.34 −0.96]", "direction_is_clear_of_the_known_error": false, "orbital_moments_μB": {"spins along [1 −0.51 0.45]": {"Fe1": 0.017, "Fe2": 0.017, "Fe3": 0.018, "Fe4": 0.017}, "spins along [−0.10 1 0.40]": {"Fe1": 0.016, "Fe2": 0.015, "Fe3": 0.017, "Fe4": 0.018}}}, "structure": {"cell": {"a": 9.807, "b": 10.39, "c": 11.892, "alpha": 82.3, "beta": 66.5, "gamma": 79.77}, "sites": [["Pb", "2i", 0.0114, 0.2563, 0.4824], ["Fe", "2i", 0.2118, 0.9847, 0.262], ["Fe", "2i", 0.2429, 0.5189, 0.2745], ["Fe", "2i", 0.3306, 0.249, 0.1645], ["Fe", "2i", 0.3979, 0.7526, 0.0934], ["As", "2i", 0.0031, 0.4476, 0.173], ["As", "2i", 0.0253, 0.7711, 0.2096], ["As", "2i", 0.0701, 0.1683, 0.068], ["As", "2i", 0.141, 0.9536, 0.6768], ["As", "2i", 0.2902, 0.4636, 0.5294], ["As", "2i", 0.3195, 0.5044, 0.9608], ["As", "2i", 0.379, 0.7365, 0.3784], ["As", "2i", 0.3981, 0.0126, 0.8791], ["As", "2i", 0.4084, 0.0604, 0.4024], ["As", "2i", 0.4547, 0.6738, 0.6956], ["O", "2i", 0.0097, 0.0647, 0.3592], ["O", "2i", 0.0507, 0.7037, 0.8336], ["O", "2i", 0.0491, 0.9503, 0.845], ["O", "2i", 0.0613, 0.6482, 0.3148], ["O", "2i", 0.1064, 0.1325, 0.6625], ["O", "2i", 0.1317, 0.4667, 0.0157], ["O", "2i", 0.1431, 0.3834, 0.2361], ["O", "2i", 0.1819, 0.4506, 0.4465], ["O", "2i", 0.1894, 0.8514, 0.1655], ["O", "2i", 0.2135, 0.1328, 0.1297], ["O", "2i", 0.2217, 0.8566, 0.3963], ["O", "2i", 0.2618, 0.6422, 0.5144], ["O", "2i", 0.2915, 0.1226, 0.3184], ["O", "2i", 0.3043, 0.591, 0.0858], ["O", "2i", 0.374, 0.6533, 0.257], ["O", "2i", 0.3979, 0.3433, 0.9975], ["O", "2i", 0.4132, 0.3666, 0.2321], ["O", "2i", 0.4207, 0.9818, 0.7266], ["O", "2i", 0.4384, 0.9106, 0.1597], ["O", "2i", 0.4453, 0.2122, 0.4272], ["O", "2i", 0.463, 0.8496, 0.9234], ["O", "2i", 0.4766, 0.4557, 0.4044]], "relaxed_in": "r²SCAN+U+rVV10 (U = 2.5 eV on Fe)", "starting_structure": "a measured one from the Crystallography Open Database"}, "ground_state": {"method": "r²SCAN+U+rVV10", "program": "dft", "energy_above_hull_meV_per_atom": 0, "magnetic_order": "antiferromagnetic"}, "notes_on_the_results": {"notes": ["In the calculated order, spins are opposed in all of the Fe1–Fe3 pairs at 3.07 Å and in all of the Fe2–Fe3 pairs at 3.09 Å. An element's sites are numbered as they come in the structure. The real crystal's pattern can be another.", "Spin–orbit coupling is added to the collinear state by second variation. In r²SCAN the spin moments within atomic spheres are Fe1 ±3.86, Fe2 ±3.87, Fe3 ±3.88, Fe4 ±3.93, O1 ±0.12, O4 ±0.11, O8 ±0.12, O11 ±0.12 μB. This calculation leaves out the U, so its moments and gap differ from the ground state's. Without spin–orbit coupling, and on a rough k-mesh, the gap is about 1.4 eV.", "The easiest direction comes out as [1 −0.51 0.45]. Spins along [−0.10 1 0.40] cost 0.099 meV per magnetic atom more, and along [1 0.34 −0.96], the hardest, 0.127. The barrier between the first two is K = 0.116 MJ/m³. In our tests on insulators semilocal functionals have missed by as much as this K, so which direction is easiest is in some doubt.", "In meV per magnetic atom, the energy along [−0.10 1 0.40] less that along [1 −0.51 0.45] is made of +0.056 from spin–orbit coupling in second variation and +0.043 from the dipolar fields between the atoms (without a sample's shape). Half the change in each element's spin–orbit energy is Pb −0.002, Fe +0.033, As +0.019, O +0.005. That splits what two elements cause together equally between them, and would add up to the first part if second order were exact.", "Orbital moments are means over a site's atoms, projected on orthogonalised (Löwdin) atomic orbitals, in second variation, and positive where parallel to the atom's spin.", "The dipolar part is summed over the spin density of the run without spin–orbit coupling. It leaves out each atom's field on itself, taking an atom to be all the points that lie nearest to it. With touching spheres as the atoms, it would be +0.045 meV per magnetic atom, in place of +0.043.", "In its projected form, r²SCAN sees the spin density only along the direction that is being tested, so a tilt of the spins away from that direction has no exchange field. Symmetry lets the spins cant when they lie along some of these directions. The projected form leaves out the energy of that canting, which can exceed the whole anisotropy, and reverse its sign. Second variation in the multicollinear form, which includes canting but can also give an ion a false anisotropy, above all one of spin ½, would make the whole energy along [−0.10 1 0.40] less that along [1 −0.51 0.45] +0.140 meV per magnetic atom, in place of +0.099.", "The finest k-mesh has 96 points, with a smearing of 0.05 eV. The directions are compared by their free energies at that smearing. The PAW data and the cutoff, of 594 eV, are the defaults of the DFT code."]}, "run_times": {"this_property": ["r²SCAN single point (74 atoms, 12 k-points, spin-polarised): 72 s on 16 vCPUs (Intel Xeon).", "NumPy and SciPy, dipolar sum over the spin density: 70 s on 16 vCPUs (Intel Xeon).", "r²SCAN single point with force-theorem magnetic anisotropy, continued from the converged state, 3 runs (74 atoms, 12 k-points, spin-polarised): from 3.4 min to 23 min (96-point k-mesh for the non-self-consistent bands) on 16 vCPUs (Intel Xeon), summing to 42 min.", "Together these used 12 vCPU-hours."]}}